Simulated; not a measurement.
{"title": "Dissociative adsorption, on bare monoclinic HfO₂(-111): Zr(NMe₂)₄ dissociates at its bond to NMe₂", "sort": "dissociative adsorption", "process": "Steps of this sort occur in chemical vapour and atomic layer deposition. These molecules and this surface are one of many combinations that were calculated for comparison, and need not be a working process.", "equation": "Zr(NMe₂)₄ → Zr(NMe₂)₃* + NMe₂*", "notation": "A star marks what is bound to the surface. NMe₂ is dimethylamido.", "surface": "bare monoclinic HfO₂(-111)", "molecules": ["Zr(NMe₂)₄, tetrakis(dimethylamido)zirconium (TDMAZ)"], "series": [{"series": "on several surfaces: Zr(NMe₂)₄ dissociates at its bond to NMe₂", "what_changes": "the surface", "here": "bare monoclinic HfO₂(-111)"}, {"series": "on bare monoclinic HfO₂(-111): M(NMe₂)₄ dissociates at its bond to NMe₂", "what_changes": "the central atom M", "here": "Zr"}, {"series": "on bare monoclinic HfO₂(-111): ZrL₄ dissociates at its bond to L", "what_changes": "the ligand L", "here": "NMe₂"}, {"series": "on bare monoclinic HfO₂(-111): a precursor of Zr dissociates at its bond to NMe₂", "what_changes": "the rest of the precursor", "here": "Zr(NMe₂)₄"}], "method": {"slab": "The slab was cut from the bulk crystal, with 3 trilayers, of which the lowest is held. Its back is bare and relaxed. The cell has r²SCAN+rVV10's own lattice constants. For this record DFT relaxed all but the 36 held atoms of the slab's 108 (Hf₃₆O₇₂), in a periodic cell of 11.87 by 12.09 Å at 114° (1.31 nm²) that is 27.5 Å high.", "dft": "Plane-wave PAW DFT in our DFT code, with a cutoff of 540 eV (around which the plane waves fade out), the Γ point alone, Gaussian smearing of 0.01 eV and a dipole correction. Each gas is one molecule in a box, at the same cutoff. Structures were converged on r²SCAN+rVV10's own forces, to 0.03 eV/Å unless a doubt says otherwise, by our optimiser, in which a learned potential only chooses the next point. Each energy is then a single point with a search for lower electronic states, magnetic ones included. The values in HSE06-D3(BJ), rev-vdW-DF2, RPBE and ωB97M-V are such single points on r²SCAN+rVV10's structures, and not those methods' own minima or saddles. RPBE has no dispersion term, so can put a state that dispersion binds, as it does a large adsorbed molecule, far too high.", "search": "Paths were searched with the potential PET-MAD (PET-MAD-S 1.6, learned from r²SCAN without spin), with D3(BJ) added. From 16 choices of reacting atoms it relaxed 288 poses with the bonds half made, tried to climb from 42 of them to saddles, and drove the bonds from 52 other starts, and found 34 paths, repeats included. The choices were of these sorts: with the molecule's Zr brought to an O atom bonded to two Hf, and its N to a Hf atom bonded to six O, across the bond between those; with the molecule's Zr brought to an O atom bonded to two Hf, and its N to a Hf atom bonded to six O; with the molecule's Zr brought to an O atom bonded to three Hf, and its N to a Hf atom bonded to six O, across the bond between those; with the molecule's Zr brought to an O atom bonded to three Hf, and its N to a Hf atom bonded to six O; with the molecule's Zr brought to an O atom bonded to four Hf, and its N to a Hf atom bonded to six O; with the molecule's Zr brought to an O atom bonded to four Hf, and its N to a Hf atom bonded to six O, across the bond between those. A second learned potential made 185 further searches for saddles and relaxed 200 poses of the adsorbed gas. The path that is given began as the second potential's proposal. 3 of the lowest paths were then tried in DFT. The record gives one that runs downhill from the gas if there is one, and otherwise the lowest, preferring those without side reactions. A lower path, or another reaction altogether, may exist. Any barrier between the gas and the path's start wasn't searched for in DFT.", "warnings": "The optimiser's points go through the program's interface for dynamics, which can warn of a trajectory's energy whenever the search jumps to an unrelated structure. A real change of electronic state at a given structure shows against its single point, and is then listed as a doubt."}, "known_errors": ["This sort of step missed our check against measurements. Against 2 measured activation energies of water's and methanol's sticking on Si(001), with zero-point terms added, r²SCAN+rVV10 was off by 0.45 eV on average (123% of their mean size), and too low in each. On the same structures the error was 0.27 eV (74%) in HSE06-D3(BJ), 0.33 eV (92%) in rev-vdW-DF2, 0.15 eV (40%) in RPBE. An apparent activation energy of sticking is only a rough measure of the saddle's energy from the gas. No precursor was checked.", "In 97 random steps of this kind, searched with one potential, a second search with twice the tries found a path more than 0.1 eV lower, or one with no barrier, in 16, where barriers averaged 0.9 eV. Three slower ones hadn't ended, and neither search can find a mechanism that wasn't among its routes.", "On our structures, mostly of non-metals, VASP's single points repeated 133 of r²SCAN+rVV10's barriers to 0.008 eV on average (1% of their mean size), and 159 reaction energies to 0.012 eV (1%). A finer k-mesh moved such values by under 0.01 eV on average (under 1%), and by 0.17 eV at most.", "Energies are electronic ones, extrapolated to no smearing, with no zero-point, thermal or entropy terms and no spin–orbit coupling. They hold for this slab and coverage, and the slab's size wasn't varied for this case."], "doubts": ["Some of these results are doubtful; see the notes after them."], "reacting_bonds": {"site_and_mechanism": "with the molecule's Zr brought to an O atom bonded to three Hf, and its N to a Hf atom bonded to six O, across the bond between those", "bonds_to_form": ["Zr109–O104", "N120–Hf98"], "bonds_to_break": ["Zr109–N120"], "bonds_free_to_break_or_stay": ["O104–Hf98"]}, "outcome": "No saddle was found, and the barrier is unknown. The path ran downhill, but from a shallow minimum 1.01 eV above the adsorbed complex, and the way there wasn't calculated. So from that complex this path needs at least that much.", "values": [{"quantity": "barrier", "definition": "No saddle was found, in r²SCAN+rVV10. The other methods didn't test that.", "eV": null}, {"quantity": "adsorption energy", "definition": "The energy of the adsorbed complex less that of the reactants apart. It's negative where the gas binds, before it reacts. Only places near the reacting sites were searched.", "eV": {"r²SCAN+rVV10": -3.87, "HSE06-D3(BJ)": -4.03, "rev-vdW-DF2": -3.16, "RPBE": -0.06, "ωB97M-V": -4.21}, "agreement": "The slab's 4 methods with dispersion agree on the sign, and span 1.05 eV, or 27% of r²SCAN+rVV10's value. RPBE, without dispersion, has the same sign as r²SCAN+rVV10."}, {"quantity": "reaction energy", "definition": "The energy of the path's end less that of the reactants apart. It's negative where the step releases energy. The product is the minimum in which this path ends, and may not be the lowest.", "eV": {"r²SCAN+rVV10": -3.34, "HSE06-D3(BJ)": -3.47, "rev-vdW-DF2": -2.6, "RPBE": 0.78, "ωB97M-V": -3.59}, "agreement": "The slab's 4 methods with dispersion agree on the sign, and span 0.99 eV, or 30% of r²SCAN+rVV10's value. RPBE, without dispersion, has the opposite sign to r²SCAN+rVV10."}, {"quantity": "reaction energy to the lowest product found", "definition": "The same equation's energy, to the lowest product of a separate search over sites and conformers, which a learned potential proposed and DFT relaxed. No path to that product was calculated. This case's series take this value. Its route or site, before it relaxed: with the molecule's Zr brought to an O atom bonded to two Hf, and its N to a Hf atom bonded to six O. In it Hf92 is bonded to N111, O104, O85, O95, O102, O80 and O71; O107 is bonded to Zr109, Hf83 and Hf97; Zr109 is bonded to O107, N120, N138, N129, O100 and O86; N111 is bonded to C112, C110 and Hf92.", "eV": {"r²SCAN+rVV10": -4.21, "HSE06-D3(BJ)": -4.44, "rev-vdW-DF2": -3.5, "RPBE": -0.49, "ωB97M-V": -4.47}, "agreement": "The slab's 4 methods with dispersion agree on the sign, and span 0.97 eV, or 23% of r²SCAN+rVV10's value. RPBE, without dispersion, has the same sign as r²SCAN+rVV10."}], "notes": ["DFT's first path began at -2.86 eV from the reactants apart in r²SCAN+rVV10, had no saddle, and left the barrier unknown. It then tried the proposed paths that have saddles. That gave a path whose saddles and end reach -2.68 eV, and whose last energy, with any further reactions, is -2.78 eV. It was less sound or not clearly better, so this record gives the first. The first's last energy is -3.34 eV."], "states": {"about": "All of these are r²SCAN+rVV10's, unless a key names another method. An atom's number is its place in the cell, and a bonded neighbour is any atom within about 1.3 times the sum of the covalent radii, which at a saddle can be a mere contact. Energies count from the surface before the step, with any arriving gas far away. A slab's gap and edges are those of the whole thin slab at its k-points, surface states and underside included, so they aren't the material's own. Where a molecule has no bound empty level, its LUMO is a state of its box. The dipole is the whole cell's, and is positive where its positive end is on top.", "in_order": [{"state": "the surface before the step", "is": "a minimum", "lengths_Å": {"O104–Hf98": 2.26}, "bonded_neighbours_Å": {"Hf98": "O108 1.97, O74 1.99, O95 2.11, O77 2.24, O101 2.25, O104 2.26", "O104": "Hf92 2.07, Hf83 2.10, Hf98 2.26"}, "bader_charges_e": {"Hf98": 2.69, "O104": -1.35}, "gap_eV": {"r²SCAN+rVV10": 4.56, "HSE06-D3(BJ)": 5.67}, "band_edges_from_the_vacuum_eV": {"r²SCAN+rVV10": {"highest_filled": -6.86, "lowest_empty": -2.3}, "HSE06-D3(BJ)": {"highest_filled": -7.54, "lowest_empty": -1.87}}, "dipole_e_Å": 0.0}, {"state": "the arriving gas", "is": "a molecule of ZrC₈H₂₄N₄", "lengths_Å": {"Zr109–N120": 2.06}, "bonded_neighbours_Å": {"Zr109": "N138 2.06, N120 2.06, N129 2.06, N111 2.06", "N120": "C119 1.44, C121 1.45, Zr109 2.06"}, "bader_charges_e": {"Zr109": 2.36, "N120": -1.26}, "homo_lumo_gap_eV": {"r²SCAN+rVV10": 4.14, "HSE06-D3(BJ)": 4.75}}, {"state": "the adsorbed complex", "is": "a minimum off the path, the lowest that was found with the gas whole, which may lie at another site", "energy_eV": -3.87, "lengths_Å": {"Zr109–N120": 2.09, "Zr109–O107": 2.19, "N111–Hf97": 2.28}, "bonded_neighbours_Å": {"Hf97": "O94 2.06, O73 2.09, O107 2.15, O76 2.16, O103 2.17, O100 2.36, N111 2.28", "O107": "Hf83 2.06, Hf97 2.15, Zr109 2.19", "Zr109": "N138 2.06, N120 2.09, N111 2.25, N129 2.31, O107 2.19, O100 2.41", "N111": "C110 1.46, C112 1.46, Zr109 2.25, Hf97 2.28", "N120": "C119 1.44, C121 1.45, Zr109 2.09"}, "bader_charges_e": {"Hf97": 2.69, "O107": -1.34, "Zr109": 2.5, "N111": -1.27, "N120": -1.23, "sum over the atoms from the gas": 0.09}, "gap_eV": {"r²SCAN+rVV10": 3.05, "HSE06-D3(BJ)": 4.02}, "dipole_e_Å": 0.47, "other_bonds_since_the_reactants": "Hf93–N129, Hf97–N111, O100–Zr109 and O107–Zr109 formed"}, {"state": "the path's start", "is": "a minimum", "energy_eV": -2.86, "lengths_Å": {"Zr109–O104": 2.18, "N120–Hf98": 2.49, "Zr109–N120": 2.54, "O104–Hf98": 2.31}, "other_bonds_since_the_reactants": "Hf89–N129, Hf92–N138 and O107–Zr109 formed, and Hf97–O107 lengthened by over a fifth, and Zr109–N129 parted"}, {"state": "the path's end", "is": "a minimum", "energy_eV": -3.34, "lengths_Å": {"Zr109–O104": 2.17, "N120–Hf98": 2.16, "Zr109–N120": 3.94, "O104–Hf98": 2.56}, "bonded_neighbours_Å": {"Hf98": "O108 1.95, O95 2.17, O74 2.17, O101 2.21, O77 2.38, O104 2.56, N120 2.16", "O104": "Hf83 2.09, Hf92 2.20, Hf98 2.56, Zr109 2.17", "Zr109": "N111 2.03, N129 2.25, N138 2.27, O107 2.03, O104 2.17, C139 2.74", "N120": "C119 1.43, C121 1.45, Hf98 2.16"}, "bader_charges_e": {"Hf98": 2.67, "O104": -1.36, "Zr109": 2.47, "N120": -1.2, "sum over the atoms from the gas": 0.07}, "gap_eV": {"r²SCAN+rVV10": 2.62, "HSE06-D3(BJ)": 3.52}, "dipole_e_Å": 0.72, "other_bonds_since_the_reactants": "Hf89–N129, Hf92–N138 and O107–Zr109 formed"}]}, "structures": {"about": "Positions in Å of the reacting groups and the atoms that hold them, with the vacuum along +z. The slab is periodic in its plane, so two bonded atoms may be printed a cell apart. The minima and saddles are r²SCAN+rVV10's.", "the path's start": "O74 5.95 6.26 12.37; O77 3.23 7.25 12.63; Hf83 2.13 9.06 13.09; Hf89 2.65 12.98 13.53; Hf92 5.21 10.65 13.67; O95 6.34 8.79 13.77; Hf98 5.02 7.12 14.07; O101 3.89 5.21 14.17; O104 3.86 9.11 14.23; O107 1.35 9.91 14.86; O108 6.62 6.29 14.85; Zr109 3.02 9.91 16.07; C110 3.13 9.77 19.11; N111 2.25 9.79 17.96; C112 0.88 9.53 18.32; H113 3.05 8.83 19.67; H114 4.18 9.89 18.81; H115 2.90 10.59 19.81; H116 0.77 8.57 18.86; H117 0.25 9.48 17.43; H118 0.48 10.31 18.98; C119 2.43 6.97 16.24; N120 3.79 7.49 16.21; C121 4.47 6.83 17.32; H122 1.97 7.05 17.23; H123 1.76 7.49 15.55; H124 2.39 5.88 16.00; H125 5.53 7.08 17.37; H126 4.40 5.73 17.21; H127 4.01 7.08 18.29; C128 3.07 13.64 16.46; N129 2.44 12.48 15.78; C130 1.10 12.48 16.39; H131 4.00 13.95 15.97; H132 3.31 13.42 17.51; H133 2.40 14.51 16.44; H134 0.53 13.39 16.15; H135 0.51 11.61 16.08; H136 1.17 12.43 17.48; C137 5.64 11.77 16.76; N138 5.22 10.56 16.05; C139 6.11 9.52 16.57; H140 5.16 12.64 16.36; H141 5.44 11.70 17.84; H142 6.72 11.93 16.63; H143 5.95 8.55 16.12; H144 7.16 9.79 16.36; H145 6.03 9.42 17.66", "the path's end": "O74 5.99 6.25 12.34; O77 3.23 7.30 12.68; Hf83 2.10 9.05 13.16; Hf89 2.65 13.02 13.45; Hf92 5.16 10.62 13.75; O95 6.29 8.81 13.92; Hf98 5.08 7.03 14.15; O101 3.95 5.14 14.00; O104 3.70 9.16 14.50; O107 1.16 10.07 14.85; O108 6.73 6.25 14.82; Zr109 2.79 10.44 16.00; C110 2.68 10.47 18.97; N111 1.97 9.99 17.80; C112 0.80 9.21 18.12; H113 3.09 9.64 19.57; H114 3.52 11.11 18.68; H115 2.03 11.06 19.61; H116 1.05 8.31 18.71; H117 0.30 8.88 17.20; H118 0.08 9.79 18.71; C119 2.77 6.73 16.23; N120 4.19 6.77 16.10; C121 4.75 5.76 16.98; H122 2.43 6.73 17.27; H123 2.26 7.56 15.73; H124 2.31 5.77 15.82; H125 5.84 5.76 16.92; H126 4.39 4.75 16.72; H127 4.45 5.94 18.03; C128 3.26 13.62 16.49; N129 2.39 12.65 15.80; C130 1.05 12.90 16.35; H131 4.29 13.52 16.17; H132 3.23 13.48 17.58; H133 2.92 14.65 16.30; H134 0.68 13.90 16.06; H135 0.32 12.16 16.03; H136 1.06 12.89 17.45; C137 5.94 11.76 16.70; N138 5.04 10.77 16.11; C139 5.22 9.55 16.91; H140 6.04 12.65 16.08; H141 5.63 12.04 17.71; H142 6.95 11.34 16.77; H143 4.43 8.79 16.78; H144 6.12 8.99 16.60; H145 5.31 9.78 17.97"}, "notes_on_the_results": {"doubts": ["The path's start is a minimum at -2.86 eV in r²SCAN+rVV10, in which Zr109–N120 parted already. No saddle was located for that, and the path covers only the way on from there.", "By the path's start, Hf89–N129 and O107–Zr109 formed, and Zr109–N129 parted too. The equation doesn't show that, and the energies include it."]}, "run_times": ["search for the step's paths with the learned potential PET-MAD and D3(BJ) (145 atoms): 17,907 s on 16 vCPUs (AMD EPYC).", "first guesses at the step's saddles with the learned potential PET-MAD and D3(BJ) (145 atoms): 768 s on 16 vCPUs (AMD EPYC).", "searches for saddles and their ends with a learned potential, and not DFT, 3 runs (145 atoms): 30 to 341 s each on one shared H100.", "turning groups about their bonds, with no energies: 5 s on 4 vCPUs (AMD EPYC).", "relaxations with a learned potential, and not DFT, 2 runs (145 atoms): 59 to 89 s each on one shared H100.", "checks of the proposed structures with the learned potential PET-MAD and D3(BJ), 2 runs (145 atoms): 42 to 1,709 s each on 8 vCPUs (AMD EPYC).", "r²SCAN+rVV10 relaxation in our DFT code, with the learned potential PET-MAD choosing the steps, 7 runs (108 to 145 atoms): 40 to 310 s each on 16 vCPUs (AMD EPYC, Intel Xeon).", "r²SCAN+rVV10 single point in our DFT code, with a search for lower electronic states, 12 runs (108 to 145 atoms): 84 to 526 s each on 16 vCPUs (AMD EPYC, Intel Xeon).", "r²SCAN+rVV10 relaxation of a molecule in our DFT code, with the learned potential PET-MAD choosing the steps (37 atoms): 56 s on 16 vCPUs (AMD EPYC).", "r²SCAN+rVV10 single point of a molecule in our DFT code, with a search for lower electronic states (37 atoms): 48 s on 16 vCPUs (AMD EPYC).", "r²SCAN+rVV10 search for saddles and their ends in our DFT code, with the learned potential PET-MAD choosing the steps, 2 runs (145 atoms): 2,334 to 7,871 s each on 16 vCPUs (Intel Xeon).", "search for the lowest product with the learned potential PET-MAD and D3(BJ) (145 atoms): 868 s on 16 vCPUs (AMD EPYC).", "rev-vdW-DF2 single point in our DFT code, with a search for lower electronic states, 2 runs (108 to 145 atoms): 39 to 232 s each on 16 vCPUs (AMD EPYC, Intel Xeon).", "RPBE single point in our DFT code, with a search for lower electronic states, 2 runs (108 to 145 atoms): 36 to 189 s each on 16 vCPUs (AMD EPYC, Intel Xeon).", "HSE06-D3(BJ) single point in our DFT code, with a search for lower electronic states (145 atoms): 24 s on one H100.", "ωB97M-V single point in our DFT code, with a search for lower electronic states (145 atoms): 53 s on one H100.", "rev-vdW-DF2 single point of a molecule in our DFT code, with a search for lower electronic states (37 atoms): 21 s on 16 vCPUs (AMD EPYC).", "RPBE single point of a molecule in our DFT code, with a search for lower electronic states (37 atoms): 14 s on 16 vCPUs (AMD EPYC).", "HSE06-D3(BJ) single point of a molecule in our DFT code, with a search for lower electronic states (37 atoms): 14 s on one H200.", "ωB97M-V single point of a molecule in our DFT code, with a search for lower electronic states (37 atoms): 23 s on one H200.", "HSE06-D3(BJ) single point in our DFT code, with a search for lower electronic states (108 atoms): 21 s on one H200.", "ωB97M-V single point in our DFT code, with a search for lower electronic states (108 atoms): 51 s on one H200.", "rev-vdW-DF2 single points on 2 structures in our DFT code, with a search for lower electronic states (145 atoms): 514 s on 16 vCPUs (Intel Xeon).", "RPBE single points on 2 structures in our DFT code, with a search for lower electronic states (145 atoms): 227 s on 16 vCPUs (Intel Xeon).", "HSE06-D3(BJ) single points on 2 structures in our DFT code, with a search for lower electronic states (145 atoms): 49 s on one H100.", "ωB97M-V single points on 2 structures in our DFT code, with a search for lower electronic states (145 atoms): 104 s on one H100.", "r²SCAN+rVV10 force constants by finite differences in our DFT code, 9 runs (37 to 145 atoms): 471 to 3,766 s each on 16 vCPUs (AMD EPYC, Intel Xeon).", "rev-vdW-DF2 single points on 3 structures in our DFT code, with a search for lower electronic states (145 atoms): 349 s on 16 vCPUs (AMD EPYC 9755).", "RPBE single points on 3 structures in our DFT code, with a search for lower electronic states (145 atoms): 301 s on 16 vCPUs (AMD EPYC 9755).", "HSE06-D3(BJ) single points on 3 structures in our DFT code, with a search for lower electronic states (145 atoms): 85 s on one H100.", "ωB97M-V single points on 3 structures in our DFT code, with a search for lower electronic states (145 atoms): 162 s on one H100."]}